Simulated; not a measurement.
{"formula": "SrTe3", "space_group": "P4/mmm", "property": "Bader charges", "method": {"name": "r²SCAN+rVV10, with Bader's analysis of the density", "program": "our DFT code", "known_error": "In our tests on over 100 crystals, our DFT code's and VASP's mean charges of an element differed by 0.01 e in the median, and by about 0.3 e at most, in perchlorates, where our DFT code's match a calculation with all the electrons."}, "notes": ["Sites are numbered by element in the order of the structure's list, and are given only where an element's atoms differ by 0.05 e or more.", "A Bader charge is not an oxidation state: in a salt it's usually smaller, and in an alloy it also counts how the atoms share the space.", "Our own script averages the atoms' charges, and gives any maximum of the density on a bond between two like atoms of a non-metal or metalloid to those atoms.", "Electrons between the atoms, as in an electride, count as an atom's unless the density has a maximum there.", "The values leave out spin–orbit coupling."], "caution": "The crystal's structure or ground state is in some doubt; see the notes after the results.", "structure": {"cell": {"a": 4.595, "c": 6.572}, "sites": [["Sr", "1a", 0, 0, 0], ["Te", "1b", 0, 0, 0.5], ["Te", "1c", 0.5, 0.5, 0], ["Te", "1d", 0.5, 0.5, 0.5]], "relaxed_in": "r²SCAN+rVV10", "starting_structure": "a calculated one from the Alexandria database"}, "values": {"mean_charges_e": {"Sr": 1.47, "Te": -0.49}, "charges_of_unlike_sites_e": {"Te1": -0.47, "Te2": -0.98, "Te3": -0.03}, "mean_basin_volumes_Å3": {"Sr": 19.9, "Te": 39.6}}, "ground_state": {"method": "r²SCAN+rVV10", "program": "our DFT code", "energy_above_hull_meV_per_atom": 98, "magnetic_order": "none"}, "notes_on_the_results": {"notes": ["The remaining notes are on the crystal's structure and ground state.", "Another structure of this formula, one built by analogy with a form of BaTe₃, in space group P4/mbm, lies 14 meV per atom below the crystal."]}, "run_times": {"this_property": ["Our DFT code, r²SCAN+rVV10 single point with Bader charges (4 atoms, 1,400 k-points): 20 s on 4 vCPUs (AMD EPYC)."]}}